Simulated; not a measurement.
{"formula": "CrF4", "space_group": "P4_2/mnm", "property": "phonon spectrum", "method": {"name": "harmonic phonons by finite displacements in r²SCAN+U+rVV10", "program": "The DFT code for the forces and phonopy 4.13 for the interpolation, with our own scripts for the force constants and sums", "known_error": "In our tests of r²SCAN on magnetic insulators, mostly with a U, the highest optical frequency at Γ, without any longitudinal shift, was typically 1% from the measured one and at worst 35% (17 crystals), and the entropy, which lacks the spins' part, up to 22% too low (4)."}, "notes": ["The force constants are from frozen waves at 6 distinct wavevectors, on a superlattice that is at least 7 Å across.", "Its magnetic state has less symmetry than its space group, as has any distortion that comes with it, which can split modes, and where it makes two kinds of one named point, the softer is listed.", "The LO–TO splitting is from Born charges and ε∞ found by perturbation theory with PBEsol+U, on the crystal as relaxed in PBEsol+U, with a U of 2.8 eV on Cr, so the longitudinal modes and the highest frequency are less sure than the rest.", "The optical frequencies at Γ are without the shift of the longitudinal modes.", "The sums over the modes are given whether or not the crystal survives to each temperature, and leave out anharmonicity, thermal expansion and the spins' part.", "An instability between the calculated wavevectors could be missed, as could a weak one to a uniform strain.", "The Debye temperature is that of a Debye spectrum with the same mean frequency, and can lie far from the usual one, which rests on the sound waves.", "The dispersion's lines are in the reciprocal axes of the conventional cell, and run from Γ up to the wave that doubles the primitive cell. A point with * is interpolated, which is least sure for the lowest branches, and can make a real mode imaginary. At ζ = 0 the longitudinal modes have their shift for that direction. On a superlattice under 10 Å across, a low mode with * can be off by half or more, as one was in our test of HfVGe.", "The remaining notes are on the crystal's structure and ground state.", "A real form can lie above another if it is made at high pressure or temperature. DFT can also misrank two forms, as r²SCAN puts rutile above anatase, and hcp Co above bcc.", "In our tests on five chlorides and bromides, the gap in r²SCAN with a U was up to 1.5 eV too narrow. We have tested no fluoride, whose gap may be several eV too narrow.", "r²SCAN+U+rVV10 can choose the wrong magnetic order, or give one to a crystal that really has none."], "caution": "Some of these results are doubtful; see the notes after them.", "values": {"has_imaginary_modes": null, "highest_frequency_cm-1": 844, "optical_frequencies_at_gamma_cm-1": [41, 73, 75, 75, 78, 89, 104, 104, 109, 140, 140, 181, 192, 197, 197, 201, 208, 208, 212, 215, 215, 216, 217, 219, 225, 244, 246, 250, 250, 277, 277, 278, 278, 305, 315, 330, 339, 393, 393, 409, 415, 520, 520, 523, 524, 525, 525, 528, 537, 744, 744, 759, 783, 792, 803, 803, 823], "highest_longitudinal_frequency_at_gamma_cm-1": 837, "frequencies_at_zone_boundary_cm-1": {"R": [22, 22, 74, 74, 89, 89, 96, 96, 113, 113, 116, 116, 117, 117, 142, 142, 160, 160, 204, 204, 214, 214, 220, 220, 258, 258, 259, 259, 271, 271, 284, 284, 297, 297, 311, 311, 386, 386, 409, 409, 441, 441, 464, 464, 475, 475, 525, 525, 640, 640, 645, 645, 747, 747, 777, 777, 782, 782, 803, 803], "Z": [29, 30, 71, 71, 77, 77, 102, 102, 112, 112, 116, 117, 120, 120, 141, 141, 163, 164, 206, 206, 213, 213, 220, 220, 257, 257, 257, 258, 266, 266, 288, 288, 296, 296, 312, 312, 384, 384, 409, 409, 444, 444, 467, 467, 471, 471, 526, 526, 642, 643, 643, 643, 745, 745, 780, 780, 785, 785, 797, 797], "A": [34, 34, 78, 78, 78, 78, 100, 100, 105, 105, 116, 116, 127, 127, 140, 140, 160, 160, 201, 201, 203, 203, 230, 230, 258, 258, 266, 266, 267, 267, 283, 283, 298, 298, 310, 310, 385, 385, 409, 409, 442, 442, 469, 469, 470, 470, 525, 525, 638, 638, 647, 647, 750, 750, 774, 774, 778, 778, 808, 808], "X": [42, 42, 49, 49, 55, 55, 69, 69, 98, 98, 105, 105, 140, 140, 189, 189, 198, 198, 204, 204, 206, 206, 215, 215, 220, 220, 220, 220, 244, 244, 250, 250, 276, 276, 284, 284, 310, 310, 333, 333, 401, 401, 412, 412, 520, 520, 524, 524, 528, 528, 542, 542, 750, 750, 777, 777, 792, 792, 838, 838], "M": [45, 45, 53, 53, 53, 53, 67, 67, 100, 100, 101, 101, 140, 140, 197, 197, 198, 198, 198, 198, 208, 208, 215, 215, 218, 218, 220, 220, 244, 244, 250, 250, 278, 278, 279, 279, 310, 310, 337, 337, 395, 395, 412, 412, 520, 520, 524, 524, 529, 529, 535, 535, 743, 743, 777, 777, 792, 792, 844, 844]}, "dispersion_cm-1": {"(ζ, 0, 0)": {"ζ = 0": [0, 0, 0, 41, 73, 75, 75, 78, 89, 104, 104, 109, 140, 142, 181, 192, 197, 197, 201, 208, 208, 212, 215, 215, 216, 217, 219, 225, 244, 246, 249, 250, 277, 277, 278, 286, 305, 315, 330, 339, 393, 404, 409, 415, 520, 520, 523, 524, 525, 528, 537, 552, 744, 759, 767, 783, 792, 803, 823, 837], "ζ = 1/4*": [24, 25, 32, 44, 66, 68, 71, 77, 91, 105, 105, 106, 140, 141, 184, 194, 195, 199, 200, 207, 207, 210, 215, 215, 218, 218, 220, 223, 244, 245, 250, 250, 277, 277, 280, 286, 307, 313, 330, 337, 396, 404, 410, 414, 520, 520, 523, 524, 526, 528, 538, 548, 746, 756, 768, 787, 789, 795, 831, 838], "ζ = 1/2": [42, 42, 49, 49, 55, 55, 69, 69, 98, 98, 105, 105, 140, 140, 189, 189, 198, 198, 204, 204, 206, 206, 215, 215, 220, 220, 220, 220, 244, 244, 250, 250, 276, 276, 284, 284, 310, 310, 333, 333, 401, 401, 412, 412, 520, 520, 524, 524, 528, 528, 542, 542, 750, 750, 777, 777, 792, 792, 838, 838]}, "(ζ, ζ, 0)": {"ζ = 0": [0, 0, 0, 41, 73, 75, 75, 78, 89, 104, 104, 109, 140, 142, 181, 192, 197, 197, 201, 208, 208, 212, 215, 215, 216, 217, 219, 225, 244, 246, 249, 250, 277, 277, 278, 286, 305, 315, 330, 339, 393, 404, 409, 415, 520, 520, 523, 524, 525, 528, 537, 552, 744, 759, 767, 783, 792, 803, 823, 837], "ζ = 1/4*": [31, 35, 44, 45, 61, 63, 68, 74, 94, 103, 104, 105, 140, 140, 186, 195, 196, 197, 200, 206, 208, 208, 215, 215, 217, 218, 220, 223, 243, 245, 250, 250, 276, 277, 279, 285, 308, 313, 331, 338, 394, 402, 410, 414, 520, 520, 524, 524, 528, 528, 536, 545, 745, 754, 767, 788, 789, 792, 836, 841], "ζ = 1/2": [45, 45, 53, 53, 53, 53, 67, 67, 100, 100, 101, 101, 140, 140, 197, 197, 198, 198, 198, 198, 208, 208, 215, 215, 218, 218, 220, 220, 244, 244, 250, 250, 278, 278, 279, 279, 310, 310, 337, 337, 395, 395, 412, 412, 520, 520, 524, 524, 529, 529, 535, 535, 743, 743, 777, 777, 792, 792, 844, 844]}, "(0, 0, ζ)": {"ζ = 0": [0, 0, 0, 41, 73, 75, 75, 78, 89, 104, 104, 109, 140, 140, 181, 192, 197, 197, 201, 208, 208, 212, 215, 215, 217, 217, 219, 225, 244, 246, 249, 249, 277, 277, 278, 278, 315, 330, 336, 339, 393, 393, 409, 415, 520, 520, 524, 525, 525, 528, 537, 744, 744, 752, 759, 783, 792, 803, 803, 823], "ζ = 1/4*": [57, 60, 75, 76, 80, 80, 94, 100, 123, 123, 129, 138, 152, 155, 163, 166, 169, 170, 178, 185, 205, 205, 206, 221, 231, 232, 255, 262, 262, 267, 268, 270, 277, 277, 322, 328, 352, 352, 376, 392, 393, 398, 407, 413, 478, 479, 525, 528, 593, 607, 608, 713, 744, 744, 766, 783, 787, 800, 800, 808], "ζ = 1/2": [29, 30, 71, 71, 77, 77, 102, 102, 112, 112, 116, 117, 120, 120, 141, 141, 163, 164, 206, 206, 213, 213, 220, 220, 257, 257, 257, 258, 266, 266, 288, 288, 296, 296, 312, 312, 384, 384, 409, 409, 444, 444, 467, 467, 471, 471, 526, 526, 642, 643, 643, 643, 745, 745, 780, 780, 785, 785, 797, 797]}}, "density_of_states": {"bin_width_cm-1": 50, "percent_of_modes": [2, 11, 10, 8, 13, 13, 5, 4, 5, 3, 5, 2, 3, 1, 3, 7, 3]}, "mean_frequency_cm-1": 338, "mean_frequency_by_element_cm-1": {"Cr": 368, "F": 330}, "debye_temperature_of_the_mean_frequency_K": 648, "widest_gap_cm-1": 0, "zero_point_energy_meV_per_atom": 62.8, "vibrational_free_energy_meV_per_atom": {"50 K": 62, "100 K": 60, "200 K": 49, "298 K": 29, "600 K": -67, "1000 K": -250}, "vibrational_entropy_J_per_K_mol_atoms": {"50 K": 2.1, "100 K": 6.7, "200 K": 15.5, "298 K": 22.6, "600 K": 37.7, "1000 K": 49.8}, "isochoric_heat_capacity_J_per_K_mol_atoms": {"50 K": 4.0, "100 K": 9.4, "200 K": 16.0, "298 K": 19.5, "600 K": 23.2, "1000 K": 24.3}, "isochoric_specific_heat_at_298_K_J_per_g_K": 0.76, "mean_on_site_force_constant_N_per_m": {"Cr": 604, "F": 178}, "rms_displacement_along_one_axis_at_298_K_Å": null, "rms_displacement_along_one_axis_at_0_K_Å": null, "rms_displacement_by_axis_at_298_K_Å": null}, "structure": {"cell": {"a": 7.936, "c": 3.78}, "sites": [["Cr", "4f", 0.1388, 0.1388, 0], ["F", "4g", 0.1029, 0.8971, 0], ["F", "4g", 0.3695, 0.6305, 0], ["F", "8i", 0.1122, 0.3511, 0]], "relaxed_in": "r²SCAN+U+rVV10 (U = 1 eV on Cr)", "starting_structure": "a calculated one from the Materials Project"}, "ground_state": {"method": "r²SCAN+U+rVV10", "program": "dft", "energy_above_hull_meV_per_atom": 10, "magnetic_order": "antiferromagnetic"}, "notes_on_the_results": {"notes": ["The zone's boundary is listed only where a wave doubles the cell. The softest mode there has 100% of its kinetic energy on F. F moves furthest.", "The spectrum has no gap wider than 6 cm⁻¹.", "A mode at Γ or on the zone's boundary is too soft, beside the calculation's noise, to be sure of its frequency or that it's real, so the displacements are unsettled and may be far off, and the sums at 50 to 200 K are less sure than the rest.", "The forces are those of its calculated antiferromagnetic order at 0 K.", "The remaining notes are on the crystal's structure and ground state.", "The crystal lies 10 meV per atom above another structure of this formula, a measured one (COD 1535142) in space group C2/c."]}, "run_times": {"this_property": ["r²SCAN+U+rVV10 single point, 74 runs (spin-polarised): from 28 s (40 atoms, 48 k-points) to 4.3 min (80 atoms, 24 k-points) on 16 vCPUs, summing to 98 min.", "PBEsol+U single point, 2 runs (40 atoms, 3×3×3 k-mesh, spin-polarised): 26 to 27 s each on 4 vCPUs (AMD EPYC).", "PBEsol+U search for the lowest filling of the orbitals (40 atoms, 8 k-points, spin-polarised, light settings): 4.8 min on 4 vCPUs (AMD EPYC).", "PBEsol+U relaxation, 3 runs (40 atoms, spin-polarised): from 16 s (3×3×3 k-mesh, 2 steps) to 46 s (3×3×3 k-mesh, 10 steps) on 16 vCPUs (AMD EPYC), summing to 1.7 min.", "PBEsol+U single point with band energies, 2 runs (40 atoms, 72 k-points, spin-polarised): 46 s (bands at 12 k-points) and 60 s (bands at 29 k-points) on 16 vCPUs (AMD EPYC).", "PBEsol+U DFPT permittivity and Born charges with their ground state (40 atoms, 36 k-points, 4×4×4 k-mesh for the field's response in a reduced basis, spin-polarised): 6.6 min on 32 vCPUs (AMD EPYC).", "phonopy, phonon spectrum and thermal properties from given force constants (20 atoms): 5 s on 4 vCPUs (Intel Xeon).", "phonopy, phonon density of states from given force constants (20 atoms): 2 s on 4 vCPUs (Intel Xeon).", "phonopy, phonon dispersion from given force constants (20 atoms): 2 s on 4 vCPUs (Intel Xeon).", "Together these used 31 vCPU-hours."]}}